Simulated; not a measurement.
{"formula": "C3H9F6N3O2V2", "space_group": "P222_1", "property": "band gap", "method": {"name": "HSE06, without phonons or spin–orbit coupling", "program": "dft", "known_error": "In our tests on seven magnetic oxides of Ti or V, HSE06's gap was 0.9 to 2.2 eV wider than the measured one."}, "notes": ["Whether the gap is direct is judged in the zone of the magnetic cell, which is twice as large as the crystal's primitive cell and folds its bands.", "Excitations within a partly filled d shell can absorb light far below this gap.", "The remaining notes are on the crystal's structure and ground state.", "r²SCAN+U+rVV10 can choose the wrong magnetic order, or give one to a crystal that really has none.", "A U can give moments to a compound with one d electron that really has none, as it does the metal SrVO₃, and VO₂, whose ions really pair."], "structure": {"cell": {"a": 3.84, "b": 6.513, "c": 19.643}, "sites": [["V", "4e", 0.4289, 0.4347, 0.0821], ["C", "2c", 0, 0.1993, 0.25], ["C", "4e", 0.1011, 0.1239, 0.7216], ["O", "4e", 0.4337, 0.4825, 0.8417], ["N", "2a", 0.939, 0, 0], ["N", "4e", 0.1598, 0.0782, 0.2948], ["H", "2c", 0, 0.3645, 0.25], ["H", "4e", 0.096, 0.0424, 0.04], ["H", "4e", 0.2133, 0.2481, 0.6927], ["H", "4e", 0.2162, 0.1218, 0.5132], ["H", "4e", 0.3097, 0.1242, 0.3353], ["F", "4e", 0.0701, 0.4121, 0.4331], ["F", "4e", 0.4286, 0.144, 0.096], ["F", "4e", 0.435, 0.3219, 0.9744]], "relaxed_in": "r²SCAN+U+rVV10 (U = 1 eV on V)", "starting_structure": "a measured one from the Crystallography Open Database"}, "values": {"band_gap_eV": 4.4, "gap_type": "indirect", "least_direct_gap_eV": 4.47, "sizes_of_the_largest_moments_within_atomic_spheres_μB": {"V": 0.72, "O": 0.11}}, "ground_state": {"method": "r²SCAN+U+rVV10", "program": "dft", "energy_above_hull_meV_per_atom": 105, "band_gap_eV": 2.64, "magnetic_order": "antiferromagnetic"}, "run_times": {"this_property": ["HSE06 single point with band energies (100 atoms, 9 k-points, bands at 1 k-point, spin-polarised): 2.6 min on 32 vCPUs (AMD EPYC)."]}}